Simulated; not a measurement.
{"formula": "LiNbO3", "space_group": "R-3", "property": "point defect", "of": {"defect": "Nb on Li's site"}, "method": {"name": "r²SCAN supercell at one k-point, searched from several starting structures in PBEsol, relaxed in VASP, given its energies by single points in our DFT code, corrected for its size, and set against HSE06's band edges", "program": "VASP 6.6.1 for the supercells' structures, with our DFT code for their energies, our DFT code for the band edges and the permittivity, and pydefect 0.10.1 for the correction", "known_error": "This sort of defect wasn't checked systematically, but donors' levels deeper than 0.1 eV were 0.4 eV from measured ones on average, and anion vacancies' 0.6 eV; formation energies were 0.5 eV off for Schottky and Frenkel pairs, nearly all in halides, and a like calculation of neutral oxygen vacancies was 0.8 eV off. All those tests but the oxygen vacancies' had VASP's energies for the supercells, and not our DFT code's. The cells weren't relaxed again in our DFT code, which would usually change the energies only slightly. A capture's relaxation and emission peak are more sensitive to that."}, "notes": ["Charges from +4 to −4 were calculated, in a supercell of 80 atoms whose images lie 10.4 Å apart. There, at one mean-value k-point, away from Γ, VASP relaxed 39 defect structures with PBEsol, and then, with r²SCAN, the best at each charge that the defect held. A relaxation stops, often at its first step in the second functional, once it is predicted to gain under 4 meV more in the first or 8 meV in the second, and that gain is counted. One that runs out of steps may have up to 50 meV left. The size correction (after Kumagai and Oba) uses a static permittivity of 11 to 27 by axis.", "Where Nb has a partly filled d or f shell, its levels are less sure, since r²SCAN misplaces such a shell.", "The remaining notes are on the crystal's structure and ground state.", "A real form can lie above another if it is made at high pressure or temperature. DFT can also misrank two forms, as r²SCAN puts rutile above anatase, and hcp Co above bcc.", "In a wide-gap oxide of Ti, V, Nb, Ta, Mo or W, the gap in r²SCAN is typically 0 to 15% below the measured edge of absorption, by our tests."], "values": {"host_band_gap_eV": 5.5, "stable_charges": [4, 3, 2, 1, -2, -3, -4], "further_charges_may_be_stable": true, "transition_levels": [{"charges": "+4/+3", "above_valence_band_eV": 3.82, "below_conduction_band_eV": 1.68}, {"charges": "+3/+2", "above_valence_band_eV": 4.15, "below_conduction_band_eV": 1.35}, {"charges": "+2/+1", "above_valence_band_eV": 4.46, "below_conduction_band_eV": 1.04}, {"charges": "+1/-2", "above_valence_band_eV": 4.56, "below_conduction_band_eV": 0.94}, {"charges": "-2/-3", "above_valence_band_eV": 4.84, "below_conduction_band_eV": 0.65}, {"charges": "-3/-4", "above_valence_band_eV": 5.03, "below_conduction_band_eV": 0.46}], "formation_energy_with_fermi_level_at_valence_band_top_eV": {"+4": -14.41, "+3": -10.59, "+2": -6.44, "+1": -1.98, "0": 2.59, "-1": 7.19, "-2": 11.7, "-3": 16.55, "-4": 21.58}, "formation_energy_with_fermi_level_in_mid_gap_eV": -3.41, "growth_for_these_energies": {"favours_the_defect": "most", "chemical_potentials_from_elements_at_0_K_eV": {"Nb": -1.72, "Li": -1.88}, "in_equilibrium_with": ["solid Li₃NbO₄ from the Materials Project", "solid LiNbO₂ from the Materials Project"]}, "opposite_growth": {"chemical_potentials_from_elements_at_0_K_eV": {"Nb": -7.42, "Li": -3.02}, "in_equilibrium_with": ["solid Li₃NbO₄ from the Materials Project", "solid LiNb₃O₈ from the Materials Project", "solid Li₁₇Nb₁₈O₅₄ from the Materials Project"], "adds_to_formation_energy_eV": 4.56}, "unpaired_electrons": {"+4": 0, "+3": 1, "+2": 2, "+1": 3, "-2": 0, "-3": 1, "-4": 0}, "capture_of_a_carrier": {"charge_before": 3, "captures": "hole", "zero_phonon_line_eV": 3.82, "relaxation_energy_eV": null, "mean_phonon_energy_meV": null, "huang_rhys_factor": null, "classical_barrier_to_nonradiative_capture_eV": null, "emission_peak_if_radiative_eV": null, "emission_width_at_300_K_eV": null}}, "structure": {"cell": {"a": 5.209, "c": 14.218}, "sites": [["Li", "6c", 0, 0, 0.1432], ["Nb", "6c", 0, 0, 0.3562], ["O", "18f", 0.0289, 0.3173, 0.2556]], "relaxed_in": "r²SCAN", "starting_structure": "a measured one from the Crystallography Open Database"}, "ground_state": {"method": "r²SCAN", "program": "our DFT code", "energy_above_hull_meV_per_atom": 31, "magnetic_order": "none"}, "notes_on_the_results": {"notes": ["Aligned by the mean electrostatic potential, HSE06's valence-band top lies 0.72 eV below r²SCAN's, and its conduction-band bottom 0.42 eV above r²SCAN's, whose gap is 4.36 eV with the supercell's settings. Unless it is said below, a deep level stays put while those edges move, so its depth changes by that edge's shift.", "The formation energies and levels are from single points in our DFT code with r²SCAN, at the same k-point, on the structures that VASP relaxed: the perfect cell's and the defect's at charges of +4, +3, +2, +1, 0, −1, −2, −3 and −4. The elements' energies are our DFT code's too, as the chemical potentials are. The structures, the spins, the orbitals that decide which states count and the relaxation that follows a capture are VASP's. So are r²SCAN's own gap and band edges above, and the energy by which the perfect crystal traps a carrier, which therefore compares only roughly with the energies here.", "The level (+1/−2) takes more than one electron at once, but there the charge 0 lies 0.01 eV higher and −1 lies 0.05 eV higher, so near that a negative U isn't shown.", "At a charge of +4, it has 6 O at 1.95 to 2.10 Å, where Li had 6 O at 2.14 to 2.25 Å. At a charge of +3, with one unpaired electron and 72% of the atoms' spin on one Nb, it has 6 O at 1.96 to 2.13 Å, where Li had 6 O at 2.14 to 2.25 Å. At a charge of +2, with two unpaired electrons and 63% of the atoms' spin on one Nb, it has 6 O at 2.04 to 2.15 Å, where Li had 6 O at 2.14 to 2.25 Å. At a charge of +1, with three unpaired electrons and 52% of the atoms' spin on one Nb, it has 6 O at 2.09 to 2.15 Å, where Li had 6 O at 2.14 to 2.25 Å. At a charge of −2, it has 6 O at 2.03 to 2.17 Å, where Li had 6 O at 2.14 to 2.25 Å, and lies 0.3 Å off the site.", "These energies put the crystal 4 meV per atom above its competing phases of other formulas, which is within the functional's error, so it is taken as level with them, which narrows the chemical potentials' range or fixes them.", "At a charge of +3 the defect can capture a hole from the valence-band top, which frees 3.82 eV. The energy that the atoms then give to phonons is too sensitive to the small forces that were left on the initial structure, so it isn't given, and nor is what follows from it. Any error in HSE06's gap passes into these energies. The hole is taken from its band's edge, though by this method it first traps itself in this crystal, by 0.77 eV, which would lower the zero-phonon line by as much.", "O₂ is taken as no richer than at 1000 K and 1 bar, and all else is at 0 K. With the Fermi level less than 3.60 eV above the valence-band top, or less than 0.10 eV below the conduction-band bottom, its energy is below zero, so it would form until it had pushed the Fermi level back.", "By this method, the last electron at a charge of −3 and −4 is bound hardly more deeply, if at all, than one that traps itself in the perfect crystal, which gains 0.84 eV with its self-interaction avoided. So it may belong or pass to the host, and those charges may not be stable. The charge −3 is stable by only 0.09 eV, which is within this method's error, so it may not be stable at all. Its structure at a charge of −3 and −4 isn't described here, and may differ by bonds that are broken or made. Each charge's spin was chosen at a k-point that splits degenerate levels, and in PBEsol unless another came close there, so a higher one may be the true one. Only the nearest neighbours are listed, so longer bonds may be left out. In such a compound of Nb, HSE06's gap may be too wide as well as too narrow, and the levels' depths err with it. The edges' error also passes into the formation energies of charged states, and of those with a shallow or localised carrier.", "The remaining notes are on the crystal's structure and ground state.", "The crystal lies 31 meV per atom above another structure of this formula, a measured one (COD 2101175) in space group R3c."]}, "run_times": {"this_property": ["Our DFT code, r²SCAN single point, 11 runs: from 4 s (10 atoms, 98 k-points) to 80 s (80 atoms, 1 k-point, spin-polarised, charged cell) on 4 vCPUs, summing to 8.5 min.", "Our DFT code, HSE06 single point with band energies (10 atoms, 4×4×4 k-mesh, bands at 3 k-points): 20 s on 16 vCPUs (AMD EPYC).", "Our DFT code, r²SCAN single point with band energies (10 atoms, 196 k-points, bands at 4 k-points): 6 s on 4 vCPUs (AMD EPYC).", "Our DFT code, r²SCAN DFPT Γ-point phonons, permittivity and Born charges with their ground state (10 atoms, 98 k-points, further k-points of its own for the field's response): 13 s on 16 vCPUs (AMD EPYC).", "pydefect, finite-size charge corrections, 45 runs: 2 to 4 s each on 4 vCPUs, summing to 1.8 min.", "Its runs, timed or not, include those on the perfect crystal, and any on an element, but not those behind its hull of competing phases."]}}